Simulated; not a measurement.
{"formula": "Pb7Br2F12", "space_group": "P-6", "property": "electronic permittivity and Born charges", "method": {"name": "HSE06 perturbation theory, with the ions held, on the structure from r²SCAN", "program": "dft", "known_error": "In our tests of HSE06 on 19 crystals without moments, the electronic permittivity was typically 2% from the measured one, and at worst 35% too low."}, "notes": ["The indices and the reflectance, at normal incidence, hold well below the gap and above the vibrations, and the polarisability is by Clausius and Mossotti's relation. A single permittivity is a mean over directions, and the single index and the reflectance follow from the mean electronic permittivity. The principal indices are listed lowest first, and the birefringence is their spread.", "Tensors have x along a and y in the plane of a and b, and a Born tensor is that of the atom at its site's listed position, with a row for each direction of the field. An element's sites are numbered in the structure's order.", "The values leave out spin–orbit coupling.", "The remaining notes are on the crystal's structure and ground state.", "Without spin–orbit coupling, the gap in r²SCAN of a halide of Tl or Pb is typically about 10% too narrow.", "With spin–orbit coupling a gap in r²SCAN is usually too narrow, so it needn't be nearer the real one than the gap without."], "caution": "Some of these results are doubtful; see the notes after them.", "values": {"electronic_permittivity": 3.71, "refractive_index": 1.93, "principal_refractive_indices": [1.907, 1.907, 1.964], "birefringence": 0.056, "reflectance_below_the_gap": 0.1, "electronic_polarisability_Å3_per_formula_unit": 42.2, "electronic_permittivity_tensor": [[3.64, 0, 0], [0, 3.64, 0], [0, 0, 3.86]], "born_charges_e": [{"site": "Pb1", "mean": 3.42, "tensor": [[3.57, -0.22, 0], [0.22, 3.57, 0], [0, 0, 3.11]]}, {"site": "Pb2", "mean": 3.35, "tensor": [[3.06, 0.28, 0], [0.13, 3.51, 0], [0, 0, 3.46]]}, {"site": "Pb3", "mean": 3.42, "tensor": [[3.33, -0.07, 0], [-0.1, 3.24, 0], [0, 0, 3.68]]}, {"site": "Br1", "mean": -1.58, "tensor": [[-1.46, -0.02, 0], [0.02, -1.46, 0], [0, 0, -1.84]]}, {"site": "Br2", "mean": -1.6, "tensor": [[-1.44, 0.06, 0], [-0.06, -1.44, 0], [0, 0, -1.91]]}, {"site": "F1", "mean": -1.76, "tensor": [[-1.94, -0.06, 0], [-0.14, -1.86, 0], [0, 0, -1.5]]}, {"site": "F2", "mean": -1.69, "tensor": [[-1.97, -0.2, 0], [-0.07, -1.38, 0], [0, 0, -1.72]]}, {"site": "F3", "mean": -1.7, "tensor": [[-1.54, -0.35, 0], [-0.19, -1.43, 0], [0, 0, -2.12]]}, {"site": "F4", "mean": -1.69, "tensor": [[-1.48, 0.06, 0], [-0.07, -2.01, 0], [0, 0, -1.59]]}]}, "structure": {"cell": {"a": 10.349, "c": 4.011}, "sites": [["Pb", "1a", 0, 0, 0], ["Pb", "3j", 0.4099, 0.0993, 0], ["Pb", "3k", 0.1062, 0.7133, 0.5], ["Br", "1c", "1/3", "2/3", 0], ["Br", "1f", "2/3", "1/3", 0.5], ["F", "3j", 0.1165, 0.276, 0], ["F", "3j", 0.4337, 0.3852, 0], ["F", "3k", 0.0402, 0.4247, 0.5], ["F", "3k", 0.2049, 0.1267, 0.5]], "relaxed_in": "r²SCAN", "starting_structure": "a measured one from the Crystallography Open Database"}, "ground_state": {"method": "r²SCAN", "program": "dft", "energy_above_hull_meV_per_atom": 0, "magnetic_order": "none"}, "notes_on_the_results": {"notes": ["The structure's stability wasn't tested in HSE06. In r²SCAN a vibration at Γ is imaginary, at 48i cm⁻¹."]}, "run_times": {"this_property": ["HSE06 single point (21 atoms, 16 k-points): 19 s on 16 vCPUs (AMD EPYC).", "HSE06 DFPT permittivity and Born charges with their ground state (21 atoms, 16 k-points, further k-points of its own for the field's response): 76 s on 32 vCPUs (AMD EPYC).", "Together these used 46 vCPU-minutes."]}}